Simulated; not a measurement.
{"formula": "Ag4HgGe2S7", "space_group": "Cc", "property": "point defect", "of": {"defect": "Ag on Hg's site"}, "method": {"name": "DD-RSH-CAM supercell at one k-point, with the atoms held where r²SCAN left them after a search in PBEsol, and corrected for its size", "program": "VASP 6.6.1, with our DFT code for the band gap and the permittivities, and pydefect 0.10.1 for the correction", "known_error": "This sort of defect wasn't checked systematically, but donors' levels deeper than 0.1 eV were 0.4 eV from measured ones on average, and anion vacancies' 0.2 eV."}, "notes": ["Charges from +1 to −3 were calculated, in a supercell of 84 atoms whose images lie 10.6 Å apart. There, at one mean-value k-point, away from Γ, VASP relaxed 16 defect structures with PBEsol, and then, with r²SCAN, the best at each charge that the defect held. A relaxation stops, often at its first step in the second functional, once it is predicted to gain under 4 meV more in the first or 8 meV in the second, and that gain is counted. One that runs out of steps may have up to 50 meV left. The size correction (after Kumagai and Oba) uses a static permittivity of 11.6 to 14.5 by axis.", "Where Ag has a partly filled d or f shell, its levels are less sure, since its structures and spins are r²SCAN's, and a hybrid too can misplace such a shell.", "Only the nearest neighbours are listed, so longer bonds may be left out.", "The remaining notes are on the crystal's structure and ground state.", "r²SCAN puts Cu's and Ag's filled d levels too high, so such a compound's gap is typically 0.6 to 1.1 eV too narrow, and can close."], "caution": "Some of these results are doubtful; see the notes after them.", "structure": {"cell": {"a": 17.621, "b": 6.818, "c": 10.585, "beta": 92.79}, "sites": [["Ag", "4a", 0, 0.1067, 0], ["Ag", "4a", 0.0644, 0.2815, 0.3645], ["Ag", "4a", 0.2144, 0.3136, 0.0716], ["Ag", "4a", 0.2775, 0.1711, 0.4555], ["Hg", "4a", 0.4293, 0.1648, 0.186], ["Ge", "4a", 0.1385, 0.179, 0.7119], ["Ge", "4a", 0.3487, 0.3291, 0.7844], ["S", "4a", 0.0495, 0.3299, 0.8215], ["S", "4a", 0.1074, 0.1254, 0.1683], ["S", "4a", 0.1638, 0.3384, 0.5404], ["S", "4a", 0.2439, 0.1703, 0.8556], ["S", "4a", 0.3147, 0.3594, 0.2522], ["S", "4a", 0.3902, 0.1855, 0.6122], ["S", "4a", 0.4342, 0.2882, 0.9418]], "relaxed_in": "r²SCAN", "starting_structure": "a calculated one from the Materials Project"}, "values": {"host_band_gap_eV": 2.03, "stable_charges": [0, -1], "transition_levels": [{"charges": "0/-1", "above_valence_band_eV": null, "below_conduction_band_eV": null}]}, "ground_state": {"method": "r²SCAN", "program": "our DFT code", "energy_above_hull_meV_per_atom": 3, "magnetic_order": "none"}, "notes_on_the_results": {"notes": ["VASP then ran DD-RSH-CAM on two of the defect's structures and on the perfect cell, with the atoms held. Those are the states that were stable in r²SCAN or might become so, and the hybrid hasn't tested any other charge. The valence-band top is the perfect cell's highest level, moved by r²SCAN's step from its k-point to the true top, and the gap of 2.0 eV is DD-RSH-CAM's by our DFT code. These values leave out spin–orbit coupling, which hardly changes the ground state's gap. DD-RSH-CAM's share of exact exchange falls from 100% at short range to 14% at long range, which is the inverse of the crystal's electronic permittivity, and is half way between at 0.4 Å.", "A carrier that is widely spread in r²SCAN isn't shown to be localised in the hybrid. In so small a cell its exchange with itself and the size correction then make its level too deep, so that isn't settled. In our tests such acceptors came out 0.15 to 0.35 eV deeper than measured.", "As the Fermi level rises through the gap, the defect's charge goes from 0 to −1. (0/−1) isn't settled, and came out 0.28 eV above the valence-band top and 1.75 eV below the conduction-band bottom. No positive state was found to be stable in the gap.", "Counting from the valence-band top, the study from r²SCAN's energies, in HSE06's gap of 1.6 eV, has (0/−1) shallow, about 0.092 eV from the valence-band top by a hydrogen-like model.", "At a charge of −1, it has 4 S at 2.48 to 2.73 Å, where Hg had 4 S at 2.50 to 2.72 Å. At a charge of 0, with one unpaired electron, it has 4 S at 2.46 to 2.73 Å, where Hg had 4 S at 2.50 to 2.72 Å."]}, "run_times": {"this_property": ["Our DFT code, r²SCAN DFPT permittivity and Born charges with their ground state (28 atoms, 45 k-points, 144-point k-mesh for the density and further k-points of its own for the field's response): 8.1 min on 16 vCPUs (AMD EPYC).", "Our DFT code, RPA@r²SCAN dielectric matrix at one q-point with its ground state (28 atoms, 3 k-points, 2,649 empty bands, 100 eV screening cutoff): 4.4 min on 16 vCPUs (AMD EPYC).", "Our DFT code, DD-RSH-CAM single point (28 atoms, 30 k-points): 9.1 min on 32 vCPUs (AMD EPYC).", "Our DFT code, DD-RSH-CAM's screened stand-in single point with band energies (28 atoms, 30 k-points, bands at 3 k-points): 9.4 min on 32 vCPUs (AMD EPYC).", "Our DFT code, HSE06 single point with band energies (28 atoms, 30 k-points, bands at 3 k-points): 9.1 min on 32 vCPUs (AMD EPYC).", "Our DFT code, r²SCAN single point with band energies (28 atoms, 30 k-points, bands at 4 k-points): 18 s on 16 vCPUs (AMD EPYC).", "Our DFT code, r²SCAN DFPT Γ-point phonons, permittivity and Born charges with their ground state (28 atoms, 45 k-points, 144-point k-mesh for the density and further k-points of its own for the field's response): 14 min on 16 vCPUs (AMD EPYC).", "Our DFT code, r²SCAN DFPT Γ-point phonons with their ground state (28 atoms, 162 k-points): 23 min on 16 vCPUs (AMD EPYC).", "pydefect, finite-size charge corrections, 16 runs: 2 to 3 s each on 4 vCPUs (AMD EPYC), summing to 39 s.", "Its runs, timed or not, include those on the perfect crystal, and the semilocal search for the defect's structures."]}}